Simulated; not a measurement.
{"formula": "La3Pd4Cu2", "space_group": "C2/m", "property": "optical response and colour of a metal", "method": {"name": "r²SCAN", "program": "dft", "known_error": "In our tests on 21 metals, its reflectance near 633 nm missed the measured one by 4 percentage points in the median, but by 19 to 28 in copper, TiN and AuAl₂, and in an earlier test by 38 in VN."}, "notes": ["The spectrum is that of independent particles, without local fields or spin–orbit coupling. The free electrons' damping isn't calculated, but taken as 0.1 eV. The transitions between bands are smeared by 0.1 eV, and their lifetimes, which would smooth peaks and dips, are left out.", "A reflectance is a flat surface's at normal incidence, and the colour is that of its mirror reflection in daylight. They and ε are means over polarisations. The film is free-standing and has that mean ε, and the sunlight is AM1.5G. The sphere is far smaller than the wavelength, and a value for a range is a mean over photon energy. The dip is the lowest clear local minimum from 390 to 750 nm, and its place is only rough.", "r²SCAN puts the filled d bands of Cu too high, so any transitions from them begin too low, in a true metal by some tenths of an eV. r²SCAN misplaces the f levels of La, so the transitions from or to them are unreliable.", "The lowest plasmon is taken as the first energy at which ε₁ rises through zero with an ε₂ under 2, or under 5 if that zero is sharp. The strongest peak of energy loss can lie far higher. Over 8 eV ε₁ often grazes zero, so the plasmon can be many eV wide, and another zero could have counted. Its energy hasn't been tested against measurement."], "values": {"unscreened_plasma_energy_of_free_electrons_eV": 3.48, "least_unscreened_plasma_energy_over_polarisations_eV": 2.89, "polarisation_of_plasmon_and_onset": "in the direction in which the crystal conducts best", "lowest_plasmon_eV": 9.59, "interband_onset_eV": null, "reflectance_percent": {"450 nm": 50, "550 nm": 50, "633 nm": 44, "650 nm": 43}, "permittivity_at_633_nm": {"ε1": 6.2, "ε2": 15}, "dip_in_reflectance": {"wavelength_nm": 660, "reflectance_percent": 43}, "interband_ε2": {"0.5 eV": 43, "0.75 eV": 32, "1 eV": 32, "1.25 eV": 18, "1.5 eV": 14, "2 eV": 15, "3 eV": 14, "5 eV": 6.4}, "colour_CIELAB": {"L*": 75, "a*": -5, "b*": -1, "C*": 5}, "sunlight_absorbed_by_an_opaque_piece_percent": 47, "daylight_through_a_10_nm_film_percent": 25, "width_of_hyperbolic_range_eV": 0.0, "absorption_of_a_small_sphere_in_water_um2_per_um3": {"400 to 700 nm": 15, "700 to 1350 nm": 7.3}, "mean_interband_ε2_from_800_to_2500_nm": 27}, "structure": {"cell": {"a": 10.965, "b": 4.393, "c": 8.66, "beta": 109.12}, "sites": [["La", "2a", 0, 0, 0], ["La", "4i", 0.3342, 0, 0.3302], ["Pd", "4i", 0.0607, 0, 0.3862], ["Pd", "4i", 0.2854, 0, 0.9337], ["Cu", "4i", 0.3882, 0, 0.7161]], "relaxed_in": "r²SCAN", "starting_structure": "a calculated one from the Alexandria database"}, "ground_state": {"method": "r²SCAN", "program": "dft", "energy_above_hull_meV_per_atom": 31, "magnetic_order": "none"}, "notes_on_the_results": {"notes": ["The free electrons' plasma energy is 3.48 eV (3.8 at 25° from c, 3.7 along b and 2.9 at 45° from a). The plasmon is given for light polarised in the direction in which the crystal conducts best. That polarisation's ε₁ first rises through zero at 1.68 eV, but with an ε₂ of 13 that is too damped to count as a plasmon. The lowest zero that is sharp, or has little loss, is the plasmon at 9.59 eV.", "Up to 8 eV, the mean ε₂ of the transitions between bands has a local peak of 19 at 2.3 eV. For light polarised in the direction in which the crystal conducts best, the ε₂ of the transitions between bands is already over 1 at 0.3 eV, the lowest energy that is looked at, so no onset is given. A clear window, in which it stays under 1 just above the plasmon, is looked for only where the plasmon lies under 5 eV.", "At 633 nm, depending on the polarisation, the reflectance runs from 42 to 45%, a contrast of 3 points.", "The absorption of a small sphere of it in water has no strong, clear peak between 0.5 and 5 eV, but rises to 82 μm² per μm³ by 5 eV. The sphere's plasmon needs ε₁ near −3.5 and a small ε₂.", "From 2.31 eV to 3.30 eV, ε₁ is negative for one polarisation and positive for another, and that is the widest of several such stretches. But to count as hyperbolic it has to be larger in size than ε₂ in both, and no such range is 0.05 eV wide. Within that stretch it comes nearest at 2.64 eV, where ε is −3.3 + 15i along b and 6.1 + 16i at 46° from a."]}, "run_times": {"this_property": ["r²SCAN single point with independent-particle optics (9 atoms, 375 k-points, 185 bands, k·p interpolation between the k-points): 75 s on 16 vCPUs (AMD EPYC)."]}}